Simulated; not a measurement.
{"series": "Core levels after adsorption of the fluorocarbons on bare AlN(10-10)", "what_changes": "the carbon frame", "about": "These values are gathered from the members' own records, and the series may have further members that aren't given here. A pair of members is compared in the methods that have both. The methods disagree on it if two put it in opposite orders, each by more than any stated margin, and it's otherwise too close to tell if one is within that margin. Signs are counted likewise. A percentage is null where the mean size is within the margin. Agreement between methods doesn't show that they're right.", "quantities": [{"quantity": "F 1s binding energy from the clean face's vacuum level, in eV", "methods_and_checks": ["Plane-wave PAW DFT in VASP 6.6.1, as the difference of total energies with and without a core hole, corrected on a surface for the hole's periodic images. Each functional takes the same structure, which r²SCAN+rVV10 in our DFT code relaxed, mostly from a learned potential's proposal. Each element's binding energies are tied to one measured line, so the functionals' agreement on their size shows little, and it's their changes between members that test them. The runs have a frozen core, and on our test molecules r²SCAN's 2p shifts of Al, Si, P and S were on average 6 to 7% larger than all-electron PySCF's, by up to 0.6 eV, and some metals' were off by as large a share or more. A small shift whose initial- and final-state parts nearly cancel can be off by a larger one. A member with unlike atoms of an element gives the sort that its note names. Unless the quantity names an element, that atom can be of another element from one member to the next, as the one that binds comes first. Outside metals each face has its own zero, its vacuum level, so a change of binding energy between faces includes that of their potentials, and spectra wouldn't show it as it stands. Members can differ in their site and coverage, and their own records have the known errors."], "members": [{"member": "C4F6", "note": "1s of F in C4F6, bonded to C, and to Al of the surface; its sort is unchecked against measurements", "r²SCAN": 692.94, "HSE06": 692.92, "PBEsol": 692.86}, {"member": "C4F8", "note": "1s of F in C4F8, bonded to C, and to Al of the surface; its own record has a doubt; its sort is unchecked against measurements. Its energy was slow to settle, probably as electrons drifted into a level that the hole pulls down, so every functional's value may include some or all of that transfer.", "HSE06": 694.43, "PBEsol": 694.23}]}, {"quantity": "shift of the named atom's line from the free molecule's, in eV", "methods_and_checks": ["Plane-wave PAW DFT in VASP 6.6.1, as the difference of total energies with and without a core hole, corrected on a surface for the hole's periodic images. Each functional takes the same structure, which r²SCAN+rVV10 in our DFT code relaxed, mostly from a learned potential's proposal. Each element's binding energies are tied to one measured line, so the functionals' agreement on their size shows little, and it's their changes between members that test them. The runs have a frozen core, and on our test molecules r²SCAN's 2p shifts of Al, Si, P and S were on average 6 to 7% larger than all-electron PySCF's, by up to 0.6 eV, and some metals' were off by as large a share or more. A small shift whose initial- and final-state parts nearly cancel can be off by a larger one. A member with unlike atoms of an element gives the sort that its note names. Unless the quantity names an element, that atom can be of another element from one member to the next, as the one that binds comes first. Outside metals each face has its own zero, its vacuum level, so a change of binding energy between faces includes that of their potentials, and spectra wouldn't show it as it stands. Members can differ in their site and coverage, and their own records have the known errors."], "members": [{"member": "C4F6", "note": "1s of F in C4F6, bonded to C, and to Al of the surface; counted from free C4F6's F bonded to C (the one at 693.71 eV in r²SCAN, 1.35 Å from its heavy neighbour); its sort is unchecked against measurements", "r²SCAN": -0.77, "HSE06": -0.84, "PBEsol": -0.84}, {"member": "C4F8", "note": "1s of F in C4F8, bonded to C, and to Al of the surface; counted from free C4F8's F bonded to C; its own record has a doubt; its sort is unchecked against measurements. Its energy was slow to settle, probably as electrons drifted into a level that the hole pulls down, so every functional's value may include some or all of that transfer.", "HSE06": -0.33, "PBEsol": -0.45}]}, {"quantity": "C 1s binding energy from the clean face's vacuum level, in eV", "methods_and_checks": ["Plane-wave PAW DFT in VASP 6.6.1, as the difference of total energies with and without a core hole, corrected on a surface for the hole's periodic images. Each functional takes the same structure, which r²SCAN+rVV10 in our DFT code relaxed, mostly from a learned potential's proposal. Each element's binding energies are tied to one measured line, so the functionals' agreement on their size shows little, and it's their changes between members that test them. The runs have a frozen core, and on our test molecules r²SCAN's 2p shifts of Al, Si, P and S were on average 6 to 7% larger than all-electron PySCF's, by up to 0.6 eV, and some metals' were off by as large a share or more. A small shift whose initial- and final-state parts nearly cancel can be off by a larger one. A member with unlike atoms of an element gives the sort that its note names. Unless the quantity names an element, that atom can be of another element from one member to the next, as the one that binds comes first. Outside metals each face has its own zero, its vacuum level, so a change of binding energy between faces includes that of their potentials, and spectra wouldn't show it as it stands. Members can differ in their site and coverage, and their own records have the known errors."], "members": [{"member": "C4F6", "note": "1s of C in C4F6, bonded to 2 F and C, and to N of the surface; its sort is unchecked against measurements", "r²SCAN": 294.89, "HSE06": 295.1, "PBEsol": 294.79}, {"member": "C4F8", "note": "1s of C in C4F8, bonded to 2 F and 2 C; its own record has a doubt; its sort is unchecked against measurements. Its energy was slow to settle, probably as electrons drifted into a level that the hole pulls down, so every functional's value may include some or all of that transfer.", "HSE06": 296.72, "PBEsol": 296.17}]}, {"quantity": "shift from the substrate's own line, of a surface atom that the species has changed, in eV", "methods_and_checks": ["Plane-wave PAW DFT in VASP 6.6.1, as the difference of total energies with and without a core hole, corrected on a surface for the hole's periodic images. Each functional takes the same structure, which r²SCAN+rVV10 in our DFT code relaxed, mostly from a learned potential's proposal. Each element's binding energies are tied to one measured line, so the functionals' agreement on their size shows little, and it's their changes between members that test them. The runs have a frozen core, and on our test molecules r²SCAN's 2p shifts of Al, Si, P and S were on average 6 to 7% larger than all-electron PySCF's, by up to 0.6 eV, and some metals' were off by as large a share or more. A small shift whose initial- and final-state parts nearly cancel can be off by a larger one. A member with unlike atoms of an element gives the sort that its note names. Unless the quantity names an element, that atom can be of another element from one member to the next, as the one that binds comes first. Outside metals each face has its own zero, its vacuum level, so a change of binding energy between faces includes that of their potentials, and spectra wouldn't show it as it stands. Members can differ in their site and coverage, and their own records have the known errors."], "members": [{"member": "C4F6", "note": "2p3/2 of surface Al bonded to 3 N, and to F of the species; its sort is unchecked against measurements", "r²SCAN": 0.76, "HSE06": 0.81, "PBEsol": 0.72}, {"member": "C4F8", "note": "2p3/2 of surface Al bonded to 3 N, and to F of the species; its sort is unchecked against measurements", "r²SCAN": 0.9, "HSE06": 0.97, "PBEsol": 0.85}], "agreement": {"margin": 0.1, "all methods": {"on_each_member's_sign": {"agree": 2, "disagree": 0}, "on_each_pair's_order": {"agree": 1, "disagree": 0}}, "HSE06 against r²SCAN": {"on_each_member's_sign": {"agree": 2, "disagree": 0}, "on_each_pair's_order": {"agree": 1, "disagree": 0}, "mean_difference": 0.06, "mean_absolute_difference_as_percent_of_the_mean_size": 7.2, "mean_absolute_difference_in_changes_between_members_as_percent_of_their_mean_size": 14.3}, "PBEsol against r²SCAN": {"on_each_member's_sign": {"agree": 2, "disagree": 0}, "on_each_pair's_order": {"agree": 1, "disagree": 0}, "mean_difference": -0.045, "mean_absolute_difference_as_percent_of_the_mean_size": 5.4, "mean_absolute_difference_in_changes_between_members_as_percent_of_their_mean_size": 7.1}}}]}